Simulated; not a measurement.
{"formula": "HfPdAl", "space_group": "P-62m", "property": "Bader charges", "method": {"name": "r²SCAN, with Bader's analysis of the density", "program": "our DFT code", "known_error": "In our tests on over 100 crystals, our DFT code's and VASP's mean charges of an element differed by 0.01 e in the median, and by about 0.3 e at most, in perchlorates, where our DFT code's match a calculation with all the electrons."}, "notes": ["Sites are numbered by element in the order of the structure's list, and are given only where an element's atoms differ by 0.05 e or more.", "A Bader charge is not an oxidation state: in a salt it's usually smaller, and in an alloy it also counts how the atoms share the space.", "Our own script averages the atoms' charges, and gives any maximum of the density on a bond between two like atoms of a non-metal or metalloid to those atoms.", "Electrons between the atoms, as in an electride, count as an atom's unless the density has a maximum there.", "The values leave out spin–orbit coupling."], "structure": {"cell": {"a": 7.167, "c": 3.502}, "sites": [["Hf", "3f", 0.402, 0, 0], ["Pd", "1a", 0, 0, 0], ["Pd", "2d", "1/3", "2/3", 0.5], ["Al", "3g", 0.7414, 0, 0.5]], "relaxed_in": "r²SCAN", "starting_structure": "a calculated one from the Alexandria database"}, "values": {"mean_charges_e": {"Hf": 1.64, "Pd": -2.75, "Al": 1.11}, "charges_of_unlike_sites_e": {"Pd1": -3.16, "Pd2": -2.55}, "mean_basin_volumes_Å3": {"Hf": 14.4, "Pd": 26.9, "Al": 10.6}}, "ground_state": {"method": "r²SCAN", "program": "our DFT code", "energy_above_hull_meV_per_atom": 0, "magnetic_order": "none"}, "run_times": {"this_property": ["Our DFT code, r²SCAN single point with Bader charges (9 atoms, 686 k-points): 34 s on 4 vCPUs (AMD EPYC)."]}}